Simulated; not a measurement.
{"formula": "MgMoO4·H2O", "space_group": "P-1", "property": "effective masses", "method": {"name": "r²SCAN without spin–orbit coupling or phonons, as the bare bands' conductivity masses, averaged over each edge's carriers at 300 K", "program": "The DFT code and BoltzTraP2 26.3.1"}, "notes": ["A carrier's mass is the harmonic mean over directions.", "The distance to the next band is the least at one k-point, among the states within 0.1 eV of the edge.", "Coordinates of k are in the reciprocal axes of the conventional cell.", "The remaining notes are on the crystal's structure and ground state.", "In a wide-gap oxide of Ti, V, Nb, Ta, Mo or W, the gap in r²SCAN is typically 0 to 15% below the measured edge of absorption, by our tests."], "caution": "Some of these results are doubtful; see the notes after them.", "structure": {"cell": {"a": 5.656, "b": 5.832, "c": 6.889, "alpha": 100.8, "beta": 95.12, "gamma": 106.34}, "sites": [["Mg", "2i", 0.1405, 0.2092, 0.1937], ["Mo", "2i", 0.2449, 0.3787, 0.7489], ["O", "2i", 0.1202, 0.1386, 0.8758], ["O", "2i", 0.1428, 0.2687, 0.4944], ["O", "2i", 0.1425, 0.6342, 0.8303], ["O", "2i", 0.4085, 0.0295, 0.2173], ["O", "2i", 0.4243, 0.5292, 0.2066], ["H", "2i", 0.3691, 0.8525, 0.1895], ["H", "2i", 0.424, 0.9057, 0.8126]], "relaxed_in": "r²SCAN", "starting_structure": "a measured one from the Crystallography Open Database"}, "values": {"electron_mass_mₑ": 5.9, "electron_masses_by_direction_mₑ": {"at 41° from c": 3.6, "at 28° from the normal to the bc plane": 5.7, "at 45° from the normal to the ab plane": 18}, "electron_density_of_states_mass_mₑ": 6.9, "effective_density_of_conduction_states_at_300_K_per_cm3": 4.6e+20, "conduction_bottom_at": "zone-boundary point k = (0.5, −0.5, 0)", "distance_to_the_next_conduction_band_eV": 0.07, "hole_mass_mₑ": 11, "hole_masses_by_direction_mₑ": {"at 26° from the normal to the ab plane": 6.2, "at 20° from a": 13, "at 44° from the normal to the ac plane": 25}, "hole_density_of_states_mass_mₑ": 14, "effective_density_of_valence_states_at_300_K_per_cm3": 1.3e+21, "valence_top_at": "near k = (0.04, 0.16, −0.19)", "distance_to_the_next_valence_band_eV": 0.0}, "ground_state": {"method": "r²SCAN", "program": "dft", "energy_above_hull_meV_per_atom": 0, "magnetic_order": "none"}, "notes_on_the_results": {"on_the_method": {"known_error": "We have no test on bands as narrow as its electrons' and holes', whose masses depend strongly on the functional, and whose real carriers often hop as small polarons."}}, "run_times": {"this_property": ["r²SCAN single point with band energies, 4 runs (18 atoms, 48 k-points): from 9 s (bands at 127 k-points) to 15 s (bands at 320 k-points) on 16 vCPUs (AMD EPYC), summing to 45 s.", "r²SCAN single point with band energies, 2 runs (18 atoms, 48 k-points): 9 s (bands at 14 k-points) and 9 s (bands at 2 k-points) on 4 vCPUs (AMD EPYC).", "BoltzTraP2, band interpolation and Boltzmann transport (18 atoms, 9 bands, 405 irreducible k-points): 8 s on 4 vCPUs (AMD EPYC).", "Together these used 14 vCPU-minutes."]}}